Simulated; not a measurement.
{"formula": "Mn2FeCuN", "space_group": "P4/mmm", "property": "electric field gradients and quadrupole couplings", "method": {"name": "r²SCAN", "program": "dft", "known_error": "In our tests on 74 crystals, none a known magnet or with a U, 83 quadrupole couplings lay typically 10% from the measured ones, but small ones can be far off, and in four salts with nearly degenerate d orbitals Fe's Mössbauer splittings were mostly 1.6 to 3 times too large."}, "notes": ["The gradients are for atoms at rest. Vzz is the tensor's principal value of largest size. A coupling is the size of eQVzz/h, for the isotope's tabulated quadrupole moment Q (Stone, IAEA, INDC(NDS)-0833, 2021).", "The gradients are those of the magnetic state, whose order, uneven filling of the orbitals or slight distortion can give a site a gradient or an asymmetry that the structure's symmetry forbids. Where it makes a site's atoms differ, the largest is given. An NQR line leaves out the hyperfine field of that order, which would split it.", "The remaining notes are on the crystal's structure and ground state.", "r²SCAN can give a metal moments that are too large, or that the real one lacks, and can choose the wrong order.", "r²SCAN's large moments on Mn made several metals' volumes over 5% too large in our tests.", "r²SCAN puts the magnetic metals Cr, Fe and Co too low in energy beside many of their compounds, so this crystal's energy above the hull may be too high."], "caution": "Some of these results are doubtful; see the notes after them.", "structure": {"cell": {"a": 3.951, "c": 3.739}, "sites": [["Mn", "2e", 0, 0.5, 0.5], ["Fe", "1a", 0, 0, 0], ["Cu", "1c", 0.5, 0.5, 0], ["N", "1b", 0, 0, 0.5]], "relaxed_in": "r²SCAN", "starting_structure": "a calculated one from the Alexandria database"}, "values": {"sites": {"Mn": {"Vzz_1e21_V_per_m2": -5.32, "asymmetry": 0.41, "isotope": "55Mn", "quadrupole_coupling_size_MHz": 42.5, "highest_NQR_line_MHz": 12.4}, "Fe": {"Vzz_1e21_V_per_m2": -3.52, "asymmetry": 0.0}, "Cu": {"Vzz_1e21_V_per_m2": 0.07, "asymmetry": 0.0, "Vzz_axis": "along c", "isotope": "63Cu", "quadrupole_coupling_size_MHz": 0.358, "highest_NQR_line_MHz": 0.179}, "N": {"Vzz_1e21_V_per_m2": -0.67, "asymmetry": 0.0, "isotope": "14N", "quadrupole_coupling_size_MHz": 0.329, "highest_NQR_line_MHz": 0.247}}}, "ground_state": {"method": "r²SCAN", "program": "dft", "energy_above_hull_meV_per_atom": 102, "magnetic_order": "ferromagnetic", "kind_of_order_is_decided_in_this_method": false}, "notes_on_the_results": {"notes": ["By Löwdin's projections, Cu's d orbitals hold 9.73 electrons, and dxy + dx²−y² − (dxz + dyz)/2 − dz² is +0.01, with z along the axis of Vzz. These counts move charge from anions to cations, so they compare only between sites with like neighbours, and to about 0.03 electron. A positive imbalance makes Vzz more positive, but uneven p orbitals, which aren't counted, often outweigh it.", "At Mn, Fe and N, a coarser mesh of k-points may change the gradient by up to a quarter, or by 0.04 × 10²¹ V/m² where it is small.", "The remaining notes are on the crystal's structure and ground state.", "The magnetic order is undecided, since the lowest states are too close to rank with confidence."]}, "run_times": {"this_property": ["r²SCAN single point with electric field gradients (5 atoms, 6,750 k-points, spin-polarised): 40 s on 16 vCPUs (AMD EPYC).", "r²SCAN single point with electric field gradients (5 atoms, 3,168 k-points, spin-polarised): 1.7 min on 4 vCPUs (Intel Xeon).", "r²SCAN single point (5 atoms, 2,000 k-points, spin-polarised): 68 s on 4 vCPUs (Intel Xeon).", "Together these used 22 vCPU-minutes."]}}